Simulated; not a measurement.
{"formula": "Hf3Ni12Ga", "space_group": "P4/mmm", "property": "electric field gradients and quadrupole couplings", "method": {"name": "r²SCAN", "program": "our DFT code", "known_error": "In our tests on 74 crystals, none a known magnet or with a U, 83 quadrupole couplings lay typically 10% from the measured ones, but small ones can be far off, and in four salts with nearly degenerate d orbitals Fe's Mössbauer splittings were mostly 1.6 to 3 times too large."}, "notes": ["The gradients are for atoms at rest. Vzz is the tensor's principal value of largest size. A coupling is the size of eQVzz/h, for the isotope's tabulated quadrupole moment Q (Stone, IAEA, INDC(NDS)-0833, 2021). A site's number counts its element's sites in the structure's order.", "Spin–orbit coupling is left out, which can move the gradients at and beside Hf. In our tests it moved some heavy elements' by next to nothing, and Bi's in Bi₂Se₃ by over half.", "The gradients are those of the magnetic state, whose order, uneven filling of the orbitals or slight distortion can give a site a gradient or an asymmetry that the structure's symmetry forbids. Where it makes a site's atoms differ, the largest is given. An NQR line leaves out the hyperfine field of that order, which would split it."], "caution": "Some of these results are doubtful; see the notes after them.", "structure": {"cell": {"a": 3.672, "c": 14.477}, "sites": [["Hf", "1a", 0, 0, 0], ["Hf", "2g", 0, 0, 0.2577], ["Ni", "1c", 0.5, 0.5, 0], ["Ni", "1d", 0.5, 0.5, 0.5], ["Ni", "2h", 0.5, 0.5, 0.2556], ["Ni", "4i", 0, 0.5, 0.1279], ["Ni", "4i", 0, 0.5, 0.3843], ["Ga", "1b", 0, 0, 0.5]], "relaxed_in": "r²SCAN", "starting_structure": "a calculated one from the Alexandria database"}, "values": {"sites": {"Hf1": {"Vzz_1e21_V_per_m2": null}, "Hf2": {"Vzz_1e21_V_per_m2": 2.04, "asymmetry": 0.0, "isotope": "177Hf", "quadrupole_coupling_size_MHz": 166, "highest_NQR_line_MHz": 35.6}, "Ni1": {"Vzz_1e21_V_per_m2": -3.98, "asymmetry": 0.0, "isotope": "61Ni", "quadrupole_coupling_size_MHz": 15.6, "highest_NQR_line_MHz": 7.79}, "Ni2": {"Vzz_1e21_V_per_m2": -2.16, "asymmetry": 0.0, "isotope": "61Ni", "quadrupole_coupling_size_MHz": 8.45, "highest_NQR_line_MHz": 4.23}, "Ni3": {"Vzz_1e21_V_per_m2": -3.79, "asymmetry": 0.0, "isotope": "61Ni", "quadrupole_coupling_size_MHz": 14.8, "highest_NQR_line_MHz": 7.42}, "Ni4": {"Vzz_1e21_V_per_m2": -3.48, "asymmetry": 0.12, "isotope": "61Ni", "quadrupole_coupling_size_MHz": 13.6, "highest_NQR_line_MHz": 6.83}, "Ni5": {"Vzz_1e21_V_per_m2": -3.07, "asymmetry": 0.16, "isotope": "61Ni", "quadrupole_coupling_size_MHz": 12.0, "highest_NQR_line_MHz": 6.04}, "Ga": {"Vzz_1e21_V_per_m2": -0.22, "asymmetry": 0.0, "Vzz_axis": "along c", "isotope": "69Ga", "quadrupole_coupling_size_MHz": 0.897, "highest_NQR_line_MHz": 0.449}}}, "ground_state": {"method": "r²SCAN", "program": "our DFT code", "energy_above_hull_meV_per_atom": 12, "magnetic_order": "ferromagnetic", "kind_of_order_is_decided_in_this_method": false}, "notes_on_the_results": {"notes": ["In 10²¹ V/m², Vzz comes out as +0.16 (asymmetry 0.00) at Hf1. That isn't given as a value, since it changes much with the k-points.", "By Löwdin's projections, Ga's p orbital along the axis of Vzz holds 0.90 electrons, and the two across it 0.88 each on average. These counts move charge from anions to cations, so they compare only between sites with like neighbours, and to about 0.03 electron. In our tests an imbalance of under 0.2 electron followed the gradient poorly.", "The gradient at Ni1, Ni2, Ni3, Ni4 and Ni5 is less sure than the known error says. In our repeats of gradients over 0.3 × 10²¹ V/m² that passed our other checks, our DFT code's and VASP's sizes differed by over a quarter at 17 of 48 sites of Ni and 12 of 44 of Ir, against 4% of all others.", "At Hf2, Ni1, Ni2, Ni3, Ni4 and Ni5, a coarser mesh of k-points may change the gradient by up to a quarter, or by 0.04 × 10²¹ V/m² where it is small.", "The remaining notes are on the crystal's structure and ground state.", "The magnetic order is undecided, since the lowest states are too close to rank with confidence. DFT often gives a metal weak moments that the real one lacks, so this one's may not be real."]}, "run_times": {"this_property": ["Our DFT code, r²SCAN single point with electric field gradients, 2 runs (16 atoms, spin-polarised): 37 s (484 k-points) and 2.2 min (972 k-points) on 16 vCPUs.", "Our DFT code, r²SCAN single point (16 atoms, 1,296 k-points, spin-polarised): 4.1 min on 16 vCPUs (Intel Xeon).", "Together these used 1.8 vCPU-hours."]}}